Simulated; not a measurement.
{"formula": "Sc2MgPd4Zn", "space_group": "R-3m", "property": "orbital make-up of the electronic states", "method": {"name": "r²SCAN, with Löwdin's projections of the states", "program": "our DFT code", "known_error": "In our tests on 61 crystals, our DFT code and VASP agreed within 0.05 eV on a centre and 1 point on a share nine times in ten, but another choice of orbitals often changes a share by 10 to 60% of itself, and typically moves a centre by 0.1 eV, or by 0.3 for an early metal's d and 0.7 for a metal's p."}, "notes": ["Our DFT code projects the states on free atoms' orbitals, made orthogonal by Löwdin's method, and our own script averages over energy, so counts and shares are approximate.", "A shell's centre is the mean energy of the middle 80% of its filled states, over all its element's atoms, and its marks are the means around their 10% and 90% points. Its count includes its share of the bonds, so a formally empty shell has one too.", "In our tests against measurement (in arXiv:1505.05245 and arXiv:2007.11150), r²SCAN put the d states of Zn and Cd 1.6 to 3.2 eV too high.", "Energies are from the Fermi level, and states are counted down to −12 eV, or −17 for Sc 3d and Zn 3d. A shell may have gaps between its marks, so its centre is a mean and needn't be a level. Weight in a distant band can pull a mark far out, and the centre too.", "Densities of states are of both spins, and are converged to about 5%, except beside narrow peaks and in dips. Those at the Fermi level are averaged over about 0.1 eV, so beside a steep edge they take in its tail.", "The d shell of Sc is wide enough to take in part of the neighbours' states, so its weight in the filled states and at the Fermi level can be too high."], "caution": "Some of these results are doubtful; see the notes after them.", "structure": {"cell": {"a": 4.517, "c": 22.133}, "sites": [["Sc", "6c", 0, 0, 0.2476], ["Mg", "3a", 0, 0, 0], ["Pd", "6c", 0, 0, 0.1253], ["Pd", "6c", 0, 0, 0.3761], ["Zn", "3b", 0, 0, 0.5]], "relaxed_in": "r²SCAN", "starting_structure": "a calculated one from the Alexandria database"}, "values": {"filled_shells": {"Sc 3d": {"electrons_per_atom": 1.8, "centre_eV": -2.69, "lower_mark_eV": -5.0, "upper_mark_eV": -0.3}, "Pd 4d": {"electrons_per_atom": 9.4, "centre_eV": -3.49, "lower_mark_eV": -4.6, "upper_mark_eV": -2.4}, "Zn 3d": {"electrons_per_atom": 10.0, "centre_eV": -7.29, "lower_mark_eV": -7.3, "upper_mark_eV": -7.0}}, "states_at_the_fermi_level_per_eV_per_atom": 0.57, "mean_states_per_eV_per_atom_in_ranges_from_the_fermi_level": {"−1.5 to 0 eV": 0.35, "−0.3 to 0 eV": 0.54, "0 to 0.3 eV": 0.57, "0 to 1.5 eV": 0.55}, "shares_at_the_fermi_level_percent": {"Sc 3d": 37, "Pd 4d": 17, "the rest": 47}, "states_at_the_fermi_level_per_eV_per_atom_of_its_element": {"Sc 3d": 0.83, "Pd 4d": 0.19, "Zn 3d": 0.007}}, "ground_state": {"method": "r²SCAN", "program": "our DFT code", "energy_above_hull_meV_per_atom": 11, "magnetic_order": "none"}, "notes_on_the_results": {"notes": ["Within 1.5 eV of the Fermi level the density of states, per eV and atom and averaged over about 0.1 eV, is highest (0.67) at +1.15 eV. Within 1.5 eV of the Fermi level it is lowest (0.20) at −0.75 eV.", "The rest of the states lies in shells that aren't named, such as most elements' outer s, or in no orbital, as between the atoms. At the Fermi level it is so large that the named shells are a poor description. Most metals' empty p shells aren't projected on, so their neighbours' counts and shares take in part of that weight."]}, "run_times": {"this_property": ["Our DFT code, r²SCAN single point with density of states (8 atoms, 9×9×9 k-mesh, 17×17×17 k-mesh for the density of states): 26 s on 16 vCPUs (AMD EPYC)."]}}